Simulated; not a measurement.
{"material": "amorphous SiO₂/largely crystalline HfO₂ with an oxide layer of 50% Ba and 50% Mg", "family": "dipole layers between amorphous silica and largely crystalline hafnia", "design": {"dopant": "Ba", "codopant": "Mg", "share": 50}, "added_cations_1e14_per_cm2": {"Ba": 3.63, "Mg": 3.63}, "method": "Learned potentials made this structure. NEP89 quenched the two films, and PET-MAD relaxed them, and then, with every mass set to 25 u, melted the middle of the stack at 5000 K, held it at 3200 K for 4.5 ps, cooled it to 1400 K in 9 ps and then to 100 K, and relaxed it. r²SCAN at 500 eV (PAW, Γ point, dipole correction) then relaxed it for up to 12 steps, towards 0.12 eV/Å. Atoms tagged 0 stayed where the potentials put them, and those tagged 2 moved as one body. The undoped stacks' and crystalline oxides' values were calculated beforehand in the DFT code, with the same PAW files. A threshold shift is the vacuum step of a blank, which is the same stack with a layer of HfO₂, less this stack's.", "check_against_measurements": "This method missed its check: for six elements, differences between mean shifts were 0.32 V off, where 0.25 was allowed and predicting no change gives 0.44. That supports a large change's direction, and not its size. The other quantities are unchecked. No measured shift was compared for Ba.", "limits": "There is no silicon channel, gate metal or fixed charge, and the layer was put at the interface by hand. The potentials have no explicit long-range electrostatics. PET-MAD's energies favour large dipoles more than r²SCAN's do, so it probably exaggerates differences between layers. The slab's free faces can set its gap. The melt's height is fixed by an assumed volume for each oxide, which the added thickness mostly repeats.", "note": "This is one small glass. Its step scatters from glass to glass by 0.6 to 1.2 V, depending on the layer, so only the mean of many is a prediction. A state's shares are as the DFT code divides it among the atoms, and another division would give other shares.", "zero_of_the_shifts": "The blank only adds HfO₂ to HfO₂, which should shift nothing, yet its vacuum step lies 0.26 ± 0.05 V from that of the stack with no layer, for an unknown cause. So the zero of these shifts is unsure by about that much, and those from the blank were mostly more negative than the measured ones.", "threshold_shift_of_all_cells_V": {"mean": -0.983, "standard_error": 0.074, "cells": 128, "mean_from_the_stack_with_no_layer": -0.718}, "r2SCAN": {"vacuum_step_hafnia_less_silica_eV": 0.386, "slab_gap_eV": 2.877, "highest_filled_state_shares": {"Si": 0.0, "O": 0.94, "Hf": 0.05, "Ba": 0.0, "Mg": 0.0}, "lowest_empty_state_shares": {"Si": 0.42, "O": 0.57, "Hf": 0.0, "Ba": 0.0, "Mg": 0.01}, "threshold_shift_V": -1.627, "largest_force_left_eV_per_angstrom": 0.066, "dopants": {"Ba": {"effective_coordination_number": 6.69, "oxygen_bond_angstrom": 2.784, "share_of_its_oxygens_on_Si": 0.48, "share_of_its_oxygens_on_Hf": 0.67}, "Mg": {"effective_coordination_number": 3.92, "oxygen_bond_angstrom": 1.977, "share_of_its_oxygens_on_Si": 0.82, "share_of_its_oxygens_on_Hf": 0.29}}, "Si_O_Si_bridges": 39, "oxygens_on_one_Si": 17, "O_O_bonds": 0}, "structure_from_the_learned_potentials": {"cell_angstrom": [10.5, 10.5, 29.0], "elements": "Si Si O O O O Si Si O Si Si Si O O Si O O O O O Si Si Si O Si Si O O Si Si O Si O O O O O Si Si O O O O O O O O O O O Si O Si O O O Si O O O Si O O O O O O O O Si Si O O O O O Hf Hf Hf O O O Hf O O O O O Hf O Hf O Hf O O O O Hf O O Hf O Hf Hf Hf O O Hf Hf O Hf O O O O O Hf O O O O O Hf Hf Hf O Hf O Hf O O O O O O Hf O O O O O Hf O Hf O Ba Mg Mg O O O Mg O O Mg Ba Ba Ba O O", "tags": "1110111010001000001010101001111100010000111001100100101001011110011001011121111112121222212121211222122211121122221211122121211222111122222211211111111111111111", "positions_angstrom": [[3.216, 2.654, 14.962], [8.073, 1.074, 9.273], [3.789, 8.157, 13.471], [2.651, 1.291, 7.314], [2.936, 1.704, 13.686], [9.608, 8.641, 11.098], [5.183, 8.977, 16.775], [8.625, 1.405, 6.204], [7.151, 4.636, 11.607], [2.862, 2.906, 7.244], [1.826, 6.92, 8.597], [10.411, 3.842, 6.155], [4.43, 6.156, 15.35], [6.499, 3.457, 7.478], [7.624, 4.631, 7.522], [4.256, 3.054, 6.323], [7.015, 5.874, 6.698], [8.949, 10.359, 5.782], [5.851, 1.207, 12.676], [7.37, 8.236, 5.656], [10.406, 10.031, 10.874], [3.783, 0.12, 7.352], [7.109, 5.596, 12.936], [3.461, 9.398, 6.32], [9.782, 7.274, 12.001], [7.291, 8.768, 8.862], [8.755, 1.414, 7.848], [10.107, 6.022, 10.972], [1.622, 5.254, 14.07], [7.93, 3.949, 10.381], [0.903, 6.22, 15.178], [4.245, 6.663, 13.855], [2.096, 7.242, 5.451], [6.136, 8.044, 7.972], [7.091, 1.838, 5.718], [8.381, 6.718, 12.824], [9.135, 4.276, 7.068], [0.604, 6.722, 5.938], [6.324, 7.329, 6.509], [3.176, 3.6, 8.703], [4.812, 3.065, 14.999], [2.279, 4.032, 14.922], [7.459, 2.426, 9.973], [7.843, 4.937, 9.086], [9.776, 2.42, 5.573], [7.193, 8.112, 10.29], [1.148, 9.918, 9.787], [1.421, 3.504, 6.738], [3.222, 7.095, 7.774], [1.425, 3.935, 10.534], [3.409, 7.758, 6.296], [8.639, 8.682, 7.903], [0.223, 4.592, 11.38], [4.869, 7.239, 5.787], [3.558, 9.139, 16.625], [10.0, 7.893, 5.674], [8.78, 8.806, 6.255], [3.214, 9.604, 11.396], [7.026, 10.352, 9.11], [9.466, 3.575, 10.989], [2.87, 3.196, 10.256], [0.578, 4.588, 12.966], [3.978, 3.502, 11.312], [5.224, 0.85, 7.127], [3.758, 9.966, 8.812], [1.929, 7.027, 10.114], [6.988, 4.568, 14.207], [0.204, 5.249, 5.318], [0.657, 6.54, 7.556], [2.727, 10.358, 10.078], [5.748, 2.313, 6.606], [9.265, 0.636, 10.324], [2.622, 1.877, 16.257], [3.872, 3.431, 18.367], [7.986, 2.478, 23.677], [9.188, 2.719, 19.282], [7.524, 6.368, 17.964], [5.332, 4.281, 19.391], [4.962, 7.533, 19.67], [5.838, 10.285, 17.598], [0.879, 0.718, 18.003], [2.736, 5.982, 23.67], [10.157, 7.856, 19.556], [10.427, 2.48, 23.62], [6.185, 8.954, 15.509], [7.988, 5.976, 23.672], [2.729, 9.481, 23.674], [10.381, 7.733, 21.663], [9.132, 7.729, 23.249], [5.654, 7.636, 17.708], [6.545, 9.477, 22.149], [4.03, 5.774, 19.588], [9.133, 0.726, 23.252], [9.053, 9.446, 19.85], [7.658, 4.224, 21.86], [6.546, 6.057, 19.904], [8.739, 0.611, 17.735], [3.879, 0.728, 23.25], [5.131, 0.727, 21.665], [7.661, 0.725, 21.863], [2.221, 2.362, 18.224], [5.132, 7.726, 21.663], [3.879, 7.73, 23.246], [3.882, 4.229, 23.251], [9.867, 0.749, 19.419], [6.032, 9.395, 20.082], [0.991, 6.058, 20.031], [1.296, 5.982, 22.143], [7.839, 9.992, 16.407], [8.46, 8.138, 17.538], [6.546, 5.976, 22.148], [7.66, 7.729, 21.861], [5.131, 4.228, 21.666], [10.383, 0.728, 21.664], [9.354, 9.113, 15.288], [10.428, 5.981, 23.617], [9.885, 7.412, 16.121], [7.308, 1.215, 15.498], [6.133, 2.408, 19.934], [2.409, 7.733, 21.855], [2.411, 0.732, 21.858], [1.082, 9.421, 19.967], [6.545, 2.474, 22.15], [6.742, 2.318, 13.986], [1.293, 9.482, 22.144], [1.214, 2.564, 20.038], [5.343, 0.621, 19.428], [10.424, 9.482, 23.619], [1.296, 2.481, 22.146], [2.734, 2.481, 23.675], [9.137, 5.979, 19.11], [8.604, 2.393, 13.488], [8.655, 5.84, 16.356], [0.698, 8.026, 17.626], [5.17, 9.477, 23.617], [9.133, 4.226, 23.247], [5.176, 2.477, 23.623], [5.178, 5.981, 23.623], [7.981, 9.478, 23.682], [2.41, 4.231, 21.86], [3.281, 8.27, 19.133], [10.412, 4.283, 19.568], [10.382, 4.227, 21.661], [2.196, 9.599, 18.254], [5.681, 6.437, 12.988], [2.613, 5.981, 17.477], [4.091, 1.772, 12.161], [9.611, 1.814, 12.06], [6.299, 4.735, 17.584], [3.413, 0.656, 18.931], [0.613, 7.613, 12.841], [2.43, 7.71, 11.952], [2.768, 1.5, 10.349], [0.349, 0.306, 12.206], [5.637, 4.705, 15.719], [6.087, 9.106, 12.282], [9.264, 2.95, 16.396], [1.864, 9.965, 14.268], [0.91, 3.93, 17.82], [2.88, 5.896, 13.188]]}, "structure_after_r2SCAN": {"cell_angstrom": [10.5, 10.5, 29.0], "elements": "Si Si O O O O Si Si O Si Si Si O O Si O O O O O Si Si Si O Si Si O O Si Si O Si O O O O O Si Si O O O O O O O O O O O Si O Si O O O Si O O O Si O O O O O O O O Si Si O O O O O Hf Hf Hf O O O Hf O O O O O Hf O Hf O Hf O O O O Hf O O Hf O Hf Hf Hf O O Hf Hf O Hf O O O O O Hf O O O O O Hf Hf Hf O Hf O Hf O O O O O O Hf O O O O O Hf O Hf O Ba Mg Mg O O O Mg O O Mg Ba Ba Ba O O", "tags": "1110111010001000001010101001111100010000111001100100101001011110011001011121111112121222212121211222122211121122221211122121211222111122222211211111111111111111", "positions_angstrom": [[3.509, 2.444, 14.702], [8.098, 1.043, 9.278], [3.946, 8.02, 13.379], [2.651, 1.291, 7.314], [3.259, 1.525, 13.408], [9.713, 8.572, 11.073], [5.577, 8.716, 16.476], [8.625, 1.405, 6.204], [7.294, 4.556, 11.596], [2.862, 2.906, 7.244], [1.826, 6.92, 8.597], [10.411, 3.842, 6.155], [4.583, 5.95, 15.181], [6.499, 3.457, 7.478], [7.624, 4.631, 7.522], [4.256, 3.054, 6.323], [7.015, 5.874, 6.698], [8.949, 10.359, 5.782], [6.208, 1.175, 12.44], [7.37, 8.236, 5.656], [10.462, 9.978, 10.826], [3.783, 0.12, 7.352], [7.272, 5.527, 12.907], [3.461, 9.398, 6.32], [9.903, 7.212, 11.977], [7.291, 8.768, 8.862], [8.755, 1.414, 7.848], [10.187, 5.958, 10.94], [1.88, 5.06, 13.919], [8.019, 3.91, 10.337], [1.276, 6.041, 15.048], [4.403, 6.516, 13.708], [2.096, 7.242, 5.451], [6.136, 8.044, 7.972], [7.091, 1.838, 5.718], [8.517, 6.664, 12.796], [9.135, 4.276, 7.068], [0.604, 6.722, 5.938], [6.324, 7.329, 6.509], [3.176, 3.6, 8.703], [5.092, 2.882, 14.784], [2.558, 3.796, 14.667], [7.503, 2.408, 9.942], [7.843, 4.937, 9.086], [9.776, 2.42, 5.573], [7.268, 8.094, 10.275], [1.168, 9.917, 9.7], [1.421, 3.504, 6.738], [3.222, 7.095, 7.774], [1.53, 3.869, 10.537], [3.409, 7.758, 6.296], [8.639, 8.682, 7.903], [0.313, 4.534, 11.334], [4.869, 7.239, 5.787], [3.96, 8.921, 16.355], [10.0, 7.893, 5.674], [8.78, 8.806, 6.255], [3.189, 9.525, 11.373], [7.026, 10.352, 9.11], [9.575, 3.523, 10.862], [2.966, 3.147, 10.249], [0.7, 4.485, 12.906], [4.164, 3.46, 11.198], [5.224, 0.85, 7.127], [3.758, 9.966, 8.812], [1.945, 6.996, 10.109], [7.183, 4.498, 14.156], [0.204, 5.249, 5.318], [0.657, 6.54, 7.556], [2.738, 10.324, 10.077], [5.748, 2.313, 6.606], [9.297, 0.574, 10.298], [2.949, 1.601, 15.96], [4.286, 3.237, 18.003], [8.456, 2.21, 23.379], [9.593, 2.476, 19.067], [7.951, 6.142, 17.671], [5.759, 4.027, 19.094], [5.411, 7.289, 19.377], [6.249, 10.005, 17.316], [1.301, 0.468, 17.725], [3.206, 5.715, 23.372], [10.594, 7.625, 19.296], [10.897, 2.213, 23.321], [6.548, 8.718, 15.184], [8.458, 5.709, 23.374], [3.199, 9.214, 23.376], [10.851, 7.466, 21.365], [9.602, 7.462, 22.951], [6.052, 7.364, 17.381], [7.015, 9.21, 21.851], [4.485, 5.528, 19.318], [9.603, 0.459, 22.953], [9.497, 9.215, 19.539], [8.128, 3.956, 21.562], [6.997, 5.799, 19.601], [9.14, 0.433, 17.452], [4.349, 0.461, 22.952], [5.601, 0.46, 21.367], [8.131, 0.458, 21.565], [2.639, 2.128, 17.931], [5.602, 7.459, 21.364], [4.349, 7.463, 22.948], [4.352, 3.962, 22.953], [10.311, 0.528, 19.144], [6.492, 9.133, 19.78], [1.443, 5.786, 19.725], [1.766, 5.715, 21.845], [8.21, 9.81, 16.177], [8.804, 7.943, 17.229], [7.016, 5.709, 21.85], [8.13, 7.461, 21.563], [5.601, 3.96, 21.368], [10.853, 0.461, 21.366], [9.73, 9.005, 15.028], [10.898, 5.714, 23.318], [10.257, 7.276, 15.844], [7.574, 0.99, 15.23], [6.551, 2.144, 19.615], [2.879, 7.465, 21.557], [2.881, 0.464, 21.56], [1.536, 9.16, 19.692], [7.015, 2.207, 21.852], [6.997, 2.234, 13.852], [1.763, 9.214, 21.846], [1.656, 2.305, 19.738], [5.765, 0.358, 19.16], [10.894, 9.214, 23.321], [1.766, 2.213, 21.848], [3.204, 2.214, 23.377], [9.586, 5.75, 18.8], [8.883, 2.456, 13.443], [9.093, 5.656, 16.074], [1.08, 7.851, 17.348], [5.64, 9.21, 23.319], [9.603, 3.958, 22.949], [5.646, 2.21, 23.325], [5.648, 5.714, 23.324], [8.451, 9.21, 23.384], [2.88, 3.963, 21.562], [3.738, 8.05, 18.859], [10.824, 4.035, 19.292], [10.852, 3.959, 21.363], [2.63, 9.369, 17.981], [5.842, 6.336, 12.873], [2.911, 5.772, 17.331], [4.436, 1.709, 11.933], [9.783, 1.791, 11.987], [6.773, 4.462, 17.308], [3.848, 0.438, 18.631], [0.731, 7.524, 12.82], [2.556, 7.627, 11.91], [2.856, 1.461, 10.322], [0.446, 0.255, 12.137], [5.811, 4.532, 15.602], [6.333, 9.02, 12.419], [9.496, 2.856, 16.193], [2.068, 9.906, 14.16], [1.291, 3.659, 17.536], [3.066, 5.75, 12.983]]}, "run_times": ["melt and quench of 2 cells with the learned potential PET-MAD, 64 runs (160 atoms): 2,010 to 4,848 s each on 4 vCPUs (AMD EPYC, Intel Xeon).", "r²SCAN relaxation, 128 runs (160 atoms): 110 to 1,041 s each on 16 vCPUs (AMD EPYC, Intel Xeon).", "HSE06 single point, 4 runs (160 atoms): 398 to 559 s each on 16 vCPUs (AMD EPYC)."]}